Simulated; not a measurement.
{"formula": "HgIn2Bi", "space_group": "Fm-3m", "property": "plasma frequency and Fermi velocity", "method": {"name": "r²SCAN+rVV10", "program": "The DFT code and BoltzTraP2 26.3.1", "known_error": "In our tests on 28 metals, its plasma frequencies missed the measured ones by 13% in the median and were mostly too high, most of all in the magnets Fe and FeSn, at 1.7 and 2.6 times the measured."}, "notes": ["BoltzTraP2 interpolated the bands from 72 irreducible k-points. The sums over the Fermi surface are at 300 K, without spin–orbit coupling. The plasma frequency is Drude's, unscreened. All electrons are taken to have one mean free path λ, which isn't calculated. Correlations that make electrons heavier are left out."], "values": {"plasma_frequency_eV": 6.84, "rms_fermi_velocity_1e5_m_per_s": 12.8, "resistivity_times_mean_free_path_1e-16_ohm_m2": 14.0}, "structure": {"cell": {"a": 7.62}, "sites": [["Hg", "4a", 0, 0, 0], ["In", "8c", 0.25, 0.25, 0.25], ["Bi", "4b", 0.5, 0.5, 0.5]], "relaxed_in": "r²SCAN+rVV10", "starting_structure": "a calculated one from the Alexandria database"}, "ground_state": {"method": "r²SCAN+rVV10", "program": "dft", "energy_above_hull_meV_per_atom": 33, "magnetic_order": "none"}, "notes_on_the_results": {"notes": ["On their own k-mesh, these sums have 0.30 states per eV and atom at the Fermi level."]}, "run_times": {"this_property": ["r²SCAN+rVV10 single point with band energies, 3 runs (4 atoms, 432 k-points): from 4 s (bands at 35 k-points) to 11 s (bands at 320 k-points) on 4 vCPUs, summing to 23 s.", "BoltzTraP2, band interpolation and Boltzmann transport, 2 runs (4 atoms, 4 bands): 6 s (35 irreducible k-points) and 7 s (72 irreducible k-points) on 4 vCPUs (AMD EPYC).", "Together these used 2.4 vCPU-minutes."]}}